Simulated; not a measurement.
{"formula": "Tl3Ce2NdS6", "space_group": "C2/m", "property": "refractive index and optical absorption", "method": {"name": "r²SCAN+rVV10 by independent particles, moved to HSE06's gap, without excitons, local fields, phonons or spin–orbit coupling", "program": "our DFT code", "known_error": "We have no test on magnets or with 4f electrons held in the core, and in our tests on 54 other crystals with direct gaps over 1.2 eV, it missed the refractive index measured below the gap by 3% on average."}, "notes": ["Spin–orbit coupling, which is left out, splits a partly filled f shell, and may change the gap and this spectrum markedly.", "The onsets share the error of HSE06's gap. We have no test on such magnets, and in our tests on 44 magnetic insulators of 3d metals HSE06 missed the measured gap by 0.7 eV on average.", "Coordinates of k are in the reciprocal axes of the conventional cell.", "The remaining notes are on the crystal's structure and ground state.", "Nd is calculated as trivalent, with its 4f electrons held in the core, so their moment and levels are left out. Its PAW file is pslibrary's, regenerated with an added f projector that was set by agreement with VASP.", "r²SCAN leaves the 4f electron of trivalent Ce at the Fermi level, which can make an insulator a metal. A partly filled 4f shell has several states in r²SCAN, and a calculation can end in one that is up to 0.1 eV per atom above the lowest.", "r²SCAN+rVV10 can choose the wrong magnetic order, or give one to a crystal that really has none."], "caution": "The crystal's structure or ground state is in some doubt; see the notes after the results.", "structure": {"cell": {"a": 7.238, "b": 12.537, "c": 7.78, "beta": 108.07}, "sites": [["Tl", "2a", 0, 0, 0], ["Tl", "4g", 0, 0.3334, 0], ["Ce", "4h", 0, 0.1667, 0.5], ["Nd", "2d", 0, 0.5, 0.5], ["S", "4i", 0.2368, 0, 0.707], ["S", "8j", 0.235, 0.3339, 0.7066]], "relaxed_in": "r²SCAN+rVV10", "starting_structure": "a calculated one from the Alexandria database"}, "values": {"refractive_index_at_long_wavelengths": 2.35, "electronic_permittivity": 5.52, "refractive_index_at_589_nm": 2.45, "birefringence_at_long_wavelengths": 0.002, "birefringence_at_589_nm": 0.004, "abbe_number": null, "onset_of_direct_absorption_at_1_per_μm_eV": 2.8, "onset_above_band_gap_eV": 0.39, "onset_of_direct_absorption_at_10_per_μm_eV": 4.97, "direct_absorption_at_589_nm_per_μm": 0, "efficiency_of_an_ideal_solar_cell_0.5_μm_thick_by_direct_absorption_percent": 5.2}, "ground_state": {"method": "r²SCAN+rVV10", "program": "our DFT code", "energy_above_hull_meV_per_atom": 0, "magnetic_order_without_the_4f_moments_of_Nd": "ferromagnetic", "kind_of_order_is_decided_in_this_method": false}, "notes_on_the_results": {"notes": ["Every transition is moved up by 1.91 eV, which makes the least direct gap 2.74 eV, as in HSE06. The band gap in HSE06 is 2.41 eV, and without a phonon or the flip of a spin nothing is absorbed between the two.", "The transition across r²SCAN+rVV10's least direct gap, at a point near k = (0.24, 0, −0.31), is forbidden or nearly so: its Kane energy 2|p|²/m is under 0.01 eV. The first transition at that point whose mean Kane energy is 1 eV or more lies 2.59 eV higher.", "The polarisations' onsets lie close together: their spread, from where one reaches 1 per μm to where all do, is 0.06 eV.", "Up to 10 eV, the mean ε₂, smoothed by 0.1 eV, has peaks of 0.46 at 3.0 eV and 13 at 6.4 eV.", "The mean index rises by 0.0847 from 656 to 486 nm, for an Abbe number of 17.1, which doesn't count, since the crystal absorbs at or near those wavelengths.", "Sunlight (AM1.5G) offers 7.3 mA/cm² above the band gap of 2.41 eV, of which a film 500 nm thick on a mirror, with no reflection at its front, absorbs 2.7 by direct transitions. With only the radiative loss of a perfect absorber with that gap, a film's efficiency would be 5.2%. That is as uncertain as the absorption near the edge.", "The shift exceeds the gap that it corrects, so the strength of the absorption near the edge is uncertain. Where that absorption is strong, the index is uncertain too, even at long wavelengths. In a magnet one shift for all transitions is crude, and those within an ion's own shell, which colour many such crystals, are missing. With Tl, spin–orbit coupling could lower the edge by anything from almost nothing to about 1.2 eV, and no value from this spectrum is corrected for that. If p, d or f levels of Tl form a band edge, spin–orbit coupling mixes them, which can brighten a weak or forbidden transition, though not one that parity forbids. The 4f electrons of Nd are held in the core, so every transition from or to them is missing, and the real crystal can absorb light below these onsets. r²SCAN+rVV10 misplaces the f levels of Ce, so the transitions from or to them are unreliable.", "The remaining notes are on the crystal's structure and ground state.", "The magnetic order is undecided, since the lowest states are too close to rank with confidence.", "The gap depends on the order: in r²SCAN+rVV10 and on the same k-points, another state, with opposed spins and no net moment, has a gap that is 0.13 eV wider.", "Beside the open 4f shell of trivalent Ce, the gap in r²SCAN+rVV10 usually opens at the 4f levels, and one of this size was typically a third of HSE06's in our tests."]}, "run_times": {"this_property": ["Our DFT code, HSE06 single point with band energies (12 atoms, 3×3×3 k-mesh, bands at 7 k-points, spin-polarised): 7.8 min on 16 vCPUs (Intel Xeon).", "Our DFT code, r²SCAN+rVV10 single point with independent-particle optics, 2 runs (12 atoms, 120 k-points, spin-polarised): 36 s (1 k-point for the optics, 48 empty bands) and 12 min (89 empty bands, k·p interpolation between the k-points) on 16 vCPUs.", "Together these used 5.4 vCPU-hours."]}}